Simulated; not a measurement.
{"formula": "Li2SiO3", "space_group": "Cmc2_1", "property": "the formation energy and the cohesive energy", "method": {"name": "the RPA on formation and cohesion, starting from the crystal as relaxed in r²SCAN", "program": "VASP 6.6.1", "as_run": ["VASP calculated the energy by the RPA, with exact exchange, on r²SCAN's orbitals, for the structure that r²SCAN relaxed, and moved no atom."], "by_quantity": ["formation energy, cohesive energy: RPA"], "in_general": "Exact exchange plus correlation in the random-phase approximation (RPA), on r²SCAN's orbitals, for the relaxed crystal, its elements and most free atoms, without vibrations. It takes metals and magnets. In our tests it missed 41 measured formation enthalpies by 0.05 eV per atom on average, and r²SCAN by 0.07. Twelve light insulators' cohesive energies were 0.1 to 0.4 eV per atom below the measurements in Goldzak et al. (2022). VASP gives the exchange and correlation energies. In a second check, our DFT code repeats them for the crystal and most elements, but no free atom. Our own scripts combine and extrapolate runs with several cutoffs, k-meshes, boxes and frozen cores.", "caveats": ["In our tests the RPA bound most nonmagnetic oxides and fluorides too weakly, usually by under 0.1 eV per atom, and at worst by about 0.2.", "The error is judged from the changes with the k-mesh and from tests against a second program. The cohesive energy's error also has an allowance for the free atoms, which is largest, and partly a guess, for an open d shell. Both errors leave out the RPA's own error.", "The RPA's orbitals, r²SCAN's and not PBEsol's, were chosen here partly because they matched measured energies and volumes slightly better, in tests that may have included this crystal."]}, "notes": ["VASP calculated the energy by the RPA, with exact exchange, on r²SCAN's orbitals, for the structure that r²SCAN relaxed, and moved no atom.", "The error is judged from the changes with the k-mesh and from tests against a second program. The cohesive energy's error also has an allowance for the free atoms, which is largest, and partly a guess, for an open d shell. Both errors leave out the RPA's own error. Between two forms of one formula the elements cancel, which usually leaves an error of 0.01 to 0.025 eV per atom. The calculations went as far as 27 k-points for Li₂SiO₃."], "structure": {"cell": {"a": 9.354, "b": 5.364, "c": 4.665}, "sites": [["Li", "8b", 0.1741, 0.1562, 0], ["Si", "4a", 0, 0.3282, 0.4959], ["O", "4a", 0, 0.3844, 0.8503], ["O", "8b", 0.1452, 0.1902, 0.4127]], "relaxed_in": "r²SCAN", "starting_structure": "a measured one from the Crystallography Open Database"}, "values": {"formation_energy_by_the_RPA_in_eV_per_atom": -2.79, "cohesive_energy_by_the_RPA_in_eV_per_atom": 5.24}, "notes_on_the_results": {"notes": ["Formation energy by the RPA: −2.79 ± 0.03 eV per atom, from bcc Li (space group Im-3m), Si (space group Fd-3m) and O₂ molecules, whose energies were found beforehand. Solid Li and Si are as r²SCAN+rVV10 relaxed them.", "r²SCAN itself gives a formation energy of −2.734 eV per atom. In our tests the RPA bound most nonmagnetic oxides and fluorides too weakly, usually by under 0.1 eV per atom, and at worst by about 0.2.", "Cohesive energy by the RPA: 5.24 ± 0.05 eV per atom, from free atoms, without zero-point motion. For comparison, it gives 1.43 for bcc Li, 4.46 for Si and 2.46 for O₂ molecules, in eV per atom.", "r²SCAN itself gives a cohesive energy of 5.46 eV per atom. On the same structure as the RPA, exact exchange alone gives 3.8 eV per atom."], "on_the_method": {"uncertainty_of_the_calculation": {"formation energy": "0.03 eV per atom", "cohesive energy": "0.05 eV per atom"}}}, "run_times": {"this_calculation": ["Choice of k-meshes: 2 s on 4 vCPUs (AMD EPYC).", "VASP, r²SCAN ground state, 4 runs (12 atoms): from 20 s (12 k-points) to 2.6 min (432 k-points) on 16 vCPUs (AMD EPYC), summing to 4.0 min.", "VASP, RPA@r²SCAN total energy with its ground state (12 atoms, 2×2×2 k-mesh, 540 eV cutoff, all bands, 360 eV response cutoff): 22 min on 32 vCPUs (Intel Xeon).", "VASP, EXX@r²SCAN energy with its ground state, 2 runs (12 atoms, 12 k-points): 24 to 30 s each on 16 vCPUs (AMD EPYC).", "VASP, RPA@r²SCAN total energy at reduced cutoffs with its ground state, 2 runs (12 atoms, 400 eV cutoff, bands to 220 eV, 150 eV response cutoff): 88 s (12 k-points) and 1.8 min (2×2×2 k-mesh) on 16 vCPUs.", "VASP, RPA@r²SCAN total energy at reduced cutoffs with its ground state (12 atoms, 3×3×3 k-mesh, 400 eV cutoff, bands to 220 eV, 150 eV response cutoff): 4.0 min on 32 vCPUs (AMD EPYC).", "Together these used 16 vCPU-hours."]}}